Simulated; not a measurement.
{"formula": "Rb3Na2NpO6", "space_group": "C2/m", "property": "Bader charges", "method": {"name": "r²SCAN, with Bader's analysis of the density", "program": "our DFT code", "known_error": "In our tests on over 100 crystals, our DFT code's and VASP's mean charges of an element differed by 0.01 e in the median, and by about 0.3 e at most, in perchlorates, where our DFT code's match a calculation with all the electrons."}, "notes": ["A Bader charge is not an oxidation state: in a salt it's usually smaller, and in an alloy it also counts how the atoms share the space.", "Our own script averages the atoms' charges, and gives any maximum of the density on a bond between two like atoms of a non-metal or metalloid to those atoms.", "The values leave out spin–orbit coupling.", "The remaining notes are on the crystal's structure and ground state.", "Where empty 5f levels set the gap, that in r²SCAN can be far narrower than a hybrid functional's, and we haven't tested it against measurement.", "With spin–orbit coupling a gap in r²SCAN is usually too narrow, so it needn't be nearer the real one than the gap without."], "structure": {"cell": {"a": 6.069, "b": 10.518, "c": 6.609, "beta": 106.95}, "sites": [["Rb", "2a", 0, 0, 0], ["Rb", "4g", 0, 0.3205, 0], ["Na", "4h", 0, 0.1665, 0.5], ["Np", "2d", 0, 0.5, 0.5], ["O", "4i", 0.2909, 0, 0.6916], ["O", "8j", 0.1995, 0.3625, 0.68]], "relaxed_in": "r²SCAN", "starting_structure": "a calculated one from the Alexandria database"}, "values": {"mean_charges_e": {"Rb": 0.83, "Na": 0.88, "Np": 2.86, "O": -1.18}, "mean_basin_volumes_Å3": {"Rb": 23.3, "Na": 8.9, "Np": 13.4, "O": 16.8}}, "ground_state": {"method": "r²SCAN", "program": "our DFT code", "energy_above_hull_meV_per_atom": 30, "magnetic_order": "none"}, "run_times": {"this_property": ["Our DFT code, r²SCAN single point with Bader charges (12 atoms, 192 k-points): 21 s on 4 vCPUs (Intel Xeon)."]}}